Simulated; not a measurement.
{"formula": "C11H11BrN2O2S", "space_group": "P-1", "property": "band gap", "method": {"name": "HSE06, without phonons or spin–orbit coupling, but for the values that name the coupling", "program": "dft", "known_error": ""}, "notes": ["Coordinates of k are in the reciprocal axes of the conventional cell."], "values": {"band_gap_eV": 3.8, "gap_type": "direct", "valence_top_at": "zone-boundary point k = (0, 0, 0.5)", "conduction_bottom_at": "zone-boundary point k = (0, 0, 0.5)", "least_direct_gap_eV": 3.8, "band_gap_with_spin_orbit_eV": 3.8}, "structure": {"cell": {"a": 7.361, "b": 7.947, "c": 10.526, "alpha": 86.7, "beta": 78.12, "gamma": 86.22}, "sites": [["C", "2i", 0.0054, 0.1699, 0.2265], ["C", "2i", 0.1363, 0.1286, 0.1192], ["C", "2i", 0.1606, 0.7164, 0.7697], ["C", "2i", 0.1899, 0.9917, 0.3225], ["C", "2i", 0.2004, 0.5884, 0.6796], ["C", "2i", 0.2229, 0.5664, 0.1931], ["C", "2i", 0.2821, 0.7366, 0.8518], ["C", "2i", 0.2798, 0.3109, 0.5171], ["C", "2i", 0.3572, 0.4809, 0.6751], ["C", "2i", 0.4431, 0.6322, 0.8451], ["C", "2i", 0.481, 0.5044, 0.7578], ["H", "2i", 0.1067, 0.655, 0.2278], ["H", "2i", 0.1066, 0.5743, 0.6147], ["H", "2i", 0.1495, 0.2706, 0.5783], ["H", "2i", 0.1596, 0.8969, 0.5064], ["H", "2i", 0.1827, 0.4369, 0.2176], ["H", "2i", 0.2535, 0.837, 0.9196], ["H", "2i", 0.252, 0.4191, 0.4536], ["H", "2i", 0.2659, 0.5843, 0.0879], ["H", "2i", 0.3503, 0.8081, 0.3973], ["H", "2i", 0.3471, 0.2068, 0.4592], ["H", "2i", 0.4619, 0.3486, 0.0917], ["O", "2i", 0.3666, 0.6035, 0.2579], ["O", "2i", 0.4071, 0.3505, 0.5949], ["N", "2i", 0.0388, 0.0932, 0.3409], ["N", "2i", 0.2517, 0.9027, 0.4187], ["S", "2i", 0.3073, 0.9865, 0.1598], ["Br", "2i", 0.1652, 0.224, 0.9497]], "relaxed_in": "r²SCAN+rVV10", "starting_structure": "a measured one from the Crystallography Open Database"}, "ground_state": {"method": "r²SCAN+rVV10", "program": "dft", "energy_above_hull_meV_per_atom": 298, "band_gap_eV": 3.05, "magnetic_order": "none"}, "notes_on_the_results": {"notes": ["Spin–orbit coupling doesn't change the gap in r²SCAN on this structure, and so is taken not to change HSE06's."]}, "run_times": {"this_property": ["HSE06 single point with band energies (56 atoms, 12 k-points, bands at 7 k-points): 58 s on 32 vCPUs (Intel Xeon).", "r²SCAN single point, 2 runs (56 atoms): 16 s (18 k-points) and 36 s (72 k-points) on 16 vCPUs (Intel Xeon).", "r²SCAN single point with band energies, 2 runs (56 atoms, 18 k-points): 19 s (bands at 24 k-points) and 44 s (bands at 81 k-points) on 16 vCPUs (Intel Xeon).", "r²SCAN+SOC single point with band energies (56 atoms, 18 k-points, with a search for the band edges over many further k-points): 59 s on 16 vCPUs (Intel Xeon).", "Together these used 77 vCPU-minutes.", "Of these, the runs added for a study of the band edges with spin–orbit coupling (methods run: r²SCAN, r²SCAN+SOC) used 46 vCPU-minutes.", "A calculation may also rest on runs that weren't added for it."]}}